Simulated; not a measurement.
{"formula": "Al7Te10", "space_group": "R32", "property": "electric field gradients and quadrupole couplings", "method": {"name": "r²SCAN+rVV10", "program": "dft", "known_error": "In our tests on 74 crystals, 83 quadrupole couplings of various elements lay typically 10% from the measured ones, and within 25% four times in five, though small ones can be far off."}, "notes": ["The gradients are for atoms at rest. Vzz is the tensor's principal value of largest size. A coupling is the size of eQVzz/h, for the isotope's tabulated quadrupole moment Q (Stone, IAEA, INDC(NDS)-0833, 2021). A site's number counts its element's sites in the structure's order.", "Spin–orbit coupling is left out, which can move the gradients at and beside Te. In our tests it moved some heavy elements' by next to nothing, and Bi's in Bi₂Se₃ by over half.", "The remaining notes are on the crystal's structure and ground state.", "The gap in r²SCAN+rVV10 is typically 20 to 30% too narrow, by our tests."], "structure": {"cell": {"a": 14.497, "c": 18.019}, "sites": [["Al", "6c", 0, 0, 0.0717], ["Al", "18f", 0.0048, 0.5905, 0.7487], ["Al", "18f", 0.0783, 0.8847, 0.2698], ["Te", "6c", 0, 0, 0.3294], ["Te", "9d", 0.4152, 0, 0], ["Te", "9e", 0.8255, 0, 0.5], ["Te", "18f", 0.0319, 0.5647, 0.3938], ["Te", "18f", 0.0574, 0.1919, 0.1289]], "relaxed_in": "r²SCAN+rVV10", "starting_structure": "a calculated one from the Materials Project"}, "values": {"sites": {"Al1": {"Vzz_1e21_V_per_m2": -3.21, "asymmetry": 0.0, "Vzz_axis": "along c (towards a neighbouring Al)", "isotope": "27Al", "quadrupole_coupling_size_MHz": 11.4, "highest_NQR_line_MHz": 3.41}, "Al2": {"Vzz_1e21_V_per_m2": -1.72, "asymmetry": 0.49, "Vzz_axis": "towards a neighbouring Te", "isotope": "27Al", "quadrupole_coupling_size_MHz": 6.11, "highest_NQR_line_MHz": 1.76}, "Al3": {"Vzz_1e21_V_per_m2": -1.68, "asymmetry": 0.27, "Vzz_axis": "towards a neighbouring Te", "isotope": "27Al", "quadrupole_coupling_size_MHz": 5.94, "highest_NQR_line_MHz": 1.76}, "Te1": {"Vzz_1e21_V_per_m2": -22.3, "asymmetry": 0.0}, "Te2": {"Vzz_1e21_V_per_m2": -43.3, "asymmetry": 0.49}, "Te3": {"Vzz_1e21_V_per_m2": -41.5, "asymmetry": 0.25}, "Te4": {"Vzz_1e21_V_per_m2": -11.6, "asymmetry": 0.12}, "Te5": {"Vzz_1e21_V_per_m2": -19.8, "asymmetry": 0.25}}}, "ground_state": {"method": "r²SCAN+rVV10", "program": "dft", "energy_above_hull_meV_per_atom": 0, "magnetic_order": "none"}, "notes_on_the_results": {"notes": ["By Löwdin's projections, Al1's p orbital along the axis of Vzz holds 0.79 electrons, and the two across it 0.57 each on average; Al2's p orbital along the axis of Vzz holds 0.64 electrons, and the two across it 0.59 each on average; Al3's p orbital along the axis of Vzz holds 0.65 electrons, and the two across it 0.59 each on average. These counts move charge from anions to cations, so they compare only between sites with like neighbours, and to about 0.03 electron. In our tests such counts followed large changes of a gradient, but not always those of about 10%."]}, "run_times": {"this_property": ["r²SCAN+rVV10 single point with electric field gradients (34 atoms, 50 k-points): 31 s on 16 vCPUs (AMD EPYC).", "r²SCAN+rVV10 single point (34 atoms, 50 k-points): 54 s on 16 vCPUs (AMD EPYC).", "Together these used 23 vCPU-minutes."]}}